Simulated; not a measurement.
{"formula": "EuS", "space_group": "Fm-3m", "property": "surface energy and work function", "of": {"face": "(1 1 0)", "termination": "EuS, with EuS at 2.06 Å beneath it as cut"}, "method": {"name": "r²SCAN+rVV10 on a slab", "program": "dft", "known_error": "In our r²SCAN tests on four faces of Fe and Ni, work functions were 0.25 to 1.0 eV too low, and Fe's mean surface energy matched measurement; other magnets' are untested."}, "notes": ["The slab was started in the crystal's magnetic order, and no other was tried at the face.", "The surface stress is rough: in our test on one face of a metal, it went from 0.8 to 1.9 N/m with the mesh and the thickness.", "The moments are sizes, for each element's outermost atoms, however deep those lie. Each is within a sphere whose radius is about 0.4 of its atom's shortest bond, so a change in that bond at the face changes the value by that alone.", "The cut breaks 16.6 Eu–S (2.92 Å) bonds per nm², for the two new faces together.", "The slab is bare and stoichiometric. A learned potential (PET-OMat) chose its cut and starting positions, from which r²SCAN+rVV10 relaxed it. A reconstruction may have been missed, and no other thickness was tried.", "The remaining notes are on the crystal's structure and ground state.", "r²SCAN can make the volume of a compound of divalent Eu 5% too small."], "caution": "The crystal's structure or ground state is in some doubt; see the notes after the results.", "structure": {"cell": {"a": 5.835}, "sites": [["Eu", "4a", 0, 0, 0], ["S", "4b", 0.5, 0.5, 0.5]], "relaxed_in": "r²SCAN+rVV10", "starting_structure": "a measured one from the Crystallography Open Database", "slab": {"atoms": 14, "thickness_A": 14.4, "surface_cell": {"a": 4.13, "b": 5.83, "gamma": 90.0}}}, "values": {"surface_energy_J_per_m2": 1.16, "work_function_eV": 2.42, "tensile_surface_stress_averaged_over_directions_N_per_m": 0.5, "outer_atoms_move_out_from_slab_middle_A": {"Eu": -0.11, "S": -0.03}, "moment_within_spheres_of_topmost_atoms_μB": {"Eu": 6.84}, "their_moment_within_spheres_in_the_crystal_μB": {"Eu": 6.77}}, "measured": ["Measured on EuS (cubic, Fm-3m): work function 3.3 eV."], "ground_state": {"method": "r²SCAN+rVV10", "program": "dft", "energy_above_hull_meV_per_atom": 0, "magnetic_order": "ferromagnetic"}, "notes_on_the_results": {"notes": ["Another cut of this face gives 1.01 J/m².", "The remaining notes are on the crystal's structure and ground state.", "Its volume ends 7% smaller than in the measured structure from which it began, which is beyond the usual error.", "r²SCAN puts europium's filled 4f states too high, which often closes a gap, and then makes its magnetic order unreliable. In that functional the crystal's electrons nearly fill whole bands, so the real one may well be a semiconductor.", "r²SCAN+rVV10 can choose the wrong magnetic order in a metal."]}, "run_times": {"this_property": ["The learned potential PET-OMat, first guess at the structure, which DFT may not use (2 atoms): 7 s on 4 vCPUs (Intel Xeon).", "The learned potential PET-OMat, screening and relaxations of candidate slabs, 3 runs (at most 96 atoms): from 15 s (1 face) to 36 s (7 faces) on 16 vCPUs, summing to 67 s.", "r²SCAN+rVV10 relaxation in a fixed cell, 4 runs (spin-polarised, cell with vacuum): from 15 s (10 atoms, 81 k-points, 3 steps) to 66 s (28 atoms, 35 k-points, 4 steps) on 16 vCPUs, summing to 2.5 min.", "r²SCAN+rVV10 single point, 6 runs (spin-polarised): from 15 s (10 atoms, 196 k-points, cell with vacuum) to 1.8 min (28 atoms, 70 k-points, cell with vacuum) on 16 vCPUs (AMD EPYC), summing to 4.8 min.", "r²SCAN+rVV10 single point, 2 runs (2 atoms, spin-polarised): 43 s (4,508 k-points) and 1.9 min (4,480 k-points) on 4 vCPUs (Intel Xeon).", "Together these used 2.4 vCPU-hours.", "These runs were for 4 cuts of its faces together."]}}